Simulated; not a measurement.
{"material": "amorphous Hf₀.₇Ga₀.₃O₁.₁₃N₀.₄₈ on GaN", "family": "amorphous insulators on GaN and silicon carbide", "design": {"channel": "GaN", "host": "Hf", "guest": "Ga", "share": 0.3, "nitrogen": 0.3}, "what": "one periodic stack of amorphous Hf₀.₇Ga₀.₃O₁.₁₃N₀.₄₈ and GaN(0001), with two interfaces", "formula": "Ga133Hf30H18N143O54", "method": "Quenched from the melt with the learned potential PET-MAD, and partly relaxed in r²SCAN with the channel's inner planes held. The barriers use this stack's line-up, HSE06 edges for the channel, and dielectric-dependent PBE0 edges for the vibrating glass. The channel is two mirrored halves, whose backs are capped with hydrogen and face each other across a gap.", "check_against_measurements": {"summary": "Barriers for holes were compared with 18 photoemission values from three groups, mostly of simple oxides on GaN. A change of insulator within one group's values was 0.63 eV off, against 1.03 eV for predicting no change, but among the metal oxides alone it was hardly better than predicting no change. Barriers for electrons failed the same check (1.6 eV off, no better than no change), and oxynitrides, the interface's own dipole and the other properties are unchecked.", "properties": {"barrier for holes": {"bar": "missed, with an error in a change of 0.63 eV, where 0.5 was allowed and predicting no change gives 1.03", "least_change_taken_as_resolved": "0.65 eV"}}, "failed": {"barrier for electrons": "an error in a change of 1.63 eV, against a bar of 0.50 and 1.60 for predicting no change"}}, "known_limit": "Against 12 measured cases on GaN and SiC, ten of this method's conduction edges were within about 0.8 eV, as often high as low. MgO's was about 3 eV too low, and that of an oxide of Al and Ti 1.5 eV too high. So a change in the barrier for electrons between insulators was no better than predicting none.", "caveats": ["By our own rule, a cell is partly crystallised if its cations' strongest Bragg peak is over half a perfect crystal's. Glassy ones have 0.15 to 0.4 of it, and some lie between.", "The hybrid's gaps of these glasses can miss those of real films by about 2 eV either way. Silica's is 9.9 eV against a measured 8.9 (Afanas'ev and Stesmans, 2000), and MgO's barriers on GaN are 2.3 eV for holes and 0.1 for electrons, against a measured 1.2 and 2.8 (Supardan and colleagues, 2019)."], "against_photoemission": "This very pair wasn't compared. In the check's HfO₂ on GaN, the barrier for holes is 0.31 eV above the median of 2 series of measurements (whose values span 1.3 eV). Nitrogen moves the valence edge, and this design may miss by another amount.", "quench_ps": 13.8, "partly_crystallised": false, "strongest_bragg_peak_of_the_cations": 0.207, "barriers_ev": {"electrons": 1.308, "holes": 0.068}, "r2scan_gap_at_one_k_point_ev": 1.612, "largest_force_left_ev_angstrom": 0.069, "structure_from_learned_potential": {"lattice_angstrom": [[9.567, 5.524, 0.0], [-9.567, 5.524, 0.0], [0.0, 0.0, 45.138]], "sites_fractional": [["Ga", 0.9952, 0.4987, 0.6199], ["Ga", 0.1678, 0.8357, 0.6234], ["Ga", 0.005, 0.9998, 0.6214], ["Ga", 0.164, 0.335, 0.6208], ["Ga", 0.3355, 0.671, 0.6233], ["Ga", 0.3293, 0.1713, 0.6218], ["Ga", 0.4965, 0.5014, 0.6237], ["Ga", 0.6667, 0.8317, 0.6191], ["Ga", 0.5048, 0.007, 0.6247], ["Ga", 0.6638, 0.3343, 0.6215], ["Ga", 0.8335, 0.6686, 0.6205], ["Ga", 0.8321, 0.1603, 0.619], ["N", 0.1668, 0.6671, 0.6087], ["N", 0.3364, 0.0044, 0.6096], ["N", 0.1662, 0.169, 0.6065], ["N", 0.3334, 0.5046, 0.6079], ["N", 0.5011, 0.84, 0.6084], ["N", 0.4973, 0.3355, 0.6079], ["N", 0.6642, 0.6635, 0.6071], ["N", 0.8352, 0.9966, 0.6061], ["N", 0.6671, 0.1686, 0.6083], ["N", 0.8291, 0.4992, 0.6068], ["N", 0.0021, 0.8317, 0.6069], ["N", 0.9954, 0.3323, 0.6065], ["Ga", 0.1674, 0.6672, 0.5646], ["Ga", 0.334, 0.0007, 0.5651], ["Ga", 0.1667, 0.1668, 0.5637], ["Ga", 0.334, 0.5011, 0.5645], ["Ga", 0.4996, 0.8346, 0.5645], ["Ga", 0.4993, 0.3339, 0.5644], ["Ga", 0.666, 0.6654, 0.5639], ["Ga", 0.8342, 0.9993, 0.5633], ["Ga", 0.6659, 0.1666, 0.5642], ["Ga", 0.8325, 0.4997, 0.5637], ["Ga", 0.0006, 0.8332, 0.564], ["Ga", 0.9998, 0.3333, 0.5635], ["N", 0.0, 0.5, 0.5499], ["N", 0.1667, 0.8333, 0.5499], ["N", 0.0, 0.0, 0.5499], ["N", 0.1667, 0.3333, 0.5499], ["N", 0.3333, 0.6667, 0.5499], ["N", 0.3333, 0.1667, 0.5499], ["N", 0.5, 0.5, 0.5499], ["N", 0.6667, 0.8333, 0.5499], ["N", 0.5, 0.0, 0.5499], ["N", 0.6667, 0.3333, 0.5499], ["N", 0.8333, 0.6667, 0.5499], ["N", 0.8333, 0.1667, 0.5499], ["Ga", 0.0, 0.5, 0.5065], ["Ga", 0.1667, 0.8333, 0.5065], ["Ga", 0.0, 0.0, 0.5065], ["Ga", 0.1667, 0.3333, 0.5065], ["Ga", 0.3333, 0.6667, 0.5065], ["Ga", 0.3333, 0.1667, 0.5065], ["Ga", 0.5, 0.5, 0.5065], ["Ga", 0.6667, 0.8333, 0.5065], ["Ga", 0.5, 0.0, 0.5065], ["Ga", 0.6667, 0.3333, 0.5065], ["Ga", 0.8333, 0.6667, 0.5065], ["Ga", 0.8333, 0.1667, 0.5065], ["N", 0.1667, 0.6667, 0.4923], ["N", 0.3333, 1.0, 0.4923], ["N", 0.1667, 0.1667, 0.4923], ["N", 0.3333, 0.5, 0.4923], ["N", 0.5, 0.8333, 0.4923], ["N", 0.5, 0.3333, 0.4923], ["N", 0.6667, 0.6667, 0.4923], ["N", 0.8333, 1.0, 0.4923], ["N", 0.6667, 0.1667, 0.4923], ["N", 0.8333, 0.5, 0.4923], ["N", 0.0, 0.8333, 0.4923], ["N", 1.0, 0.3333, 0.4923], ["Ga", 0.1667, 0.6667, 0.449], ["Ga", 0.3333, 1.0, 0.449], ["Ga", 0.1667, 0.1667, 0.449], ["Ga", 0.3333, 0.5, 0.449], ["Ga", 0.5, 0.8333, 0.449], ["Ga", 0.5, 0.3333, 0.449], ["Ga", 0.6667, 0.6667, 0.449], ["Ga", 0.8333, 1.0, 0.449], ["Ga", 0.6667, 0.1667, 0.449], ["Ga", 0.8333, 0.5, 0.449], ["Ga", 0.0, 0.8333, 0.449], ["Ga", 1.0, 0.3333, 0.449], ["N", 0.0, 0.5, 0.4348], ["N", 0.1667, 0.8333, 0.4348], ["N", 0.0, 0.0, 0.4348], ["N", 0.1667, 0.3333, 0.4348], ["N", 0.3333, 0.6667, 0.4348], ["N", 0.3333, 0.1667, 0.4348], ["N", 0.5, 0.5, 0.4348], ["N", 0.6667, 0.8333, 0.4348], ["N", 0.5, 0.0, 0.4348], ["N", 0.6667, 0.3333, 0.4348], ["N", 0.8333, 0.6667, 0.4348], ["N", 0.8333, 0.1667, 0.4348], ["Ga", 0.0, 0.5, 0.3914], ["Ga", 0.1667, 0.8333, 0.3914], ["Ga", 0.0, 0.0, 0.3914], ["Ga", 0.1667, 0.3333, 0.3914], ["Ga", 0.3333, 0.6667, 0.3914], ["Ga", 0.3333, 0.1667, 0.3914], ["Ga", 0.5, 0.5, 0.3914], ["Ga", 0.6667, 0.8333, 0.3914], ["Ga", 0.5, 0.0, 0.3914], ["Ga", 0.6667, 0.3333, 0.3914], ["Ga", 0.8333, 0.6667, 0.3914], ["Ga", 0.8333, 0.1667, 0.3914], ["N", 0.1667, 0.6667, 0.3773], ["N", 0.3333, 1.0, 0.3773], ["N", 0.1667, 0.1667, 0.3773], ["N", 0.3333, 0.5, 0.3773], ["N", 0.5, 0.8333, 0.3773], ["N", 0.5, 0.3333, 0.3773], ["N", 0.6667, 0.6667, 0.3773], ["N", 0.8333, 1.0, 0.3773], ["N", 0.6667, 0.1667, 0.3773], ["N", 0.8333, 0.5, 0.3773], ["N", 0.0, 0.8333, 0.3773], ["N", 1.0, 0.3333, 0.3773], ["H", 0.3333, 1.0, 0.3547], ["H", 0.1667, 0.1667, 0.3547], ["H", 0.3333, 0.5, 0.3547], ["H", 0.5, 0.8333, 0.3547], ["H", 0.6667, 0.6667, 0.3547], ["H", 0.6667, 0.1667, 0.3547], ["H", 0.8333, 0.5, 0.3547], ["H", 0.0, 0.8333, 0.3547], ["H", 1.0, 0.3333, 0.3547], ["Ga", 0.0015, 0.4963, 0.9986], ["Ga", 0.1696, 0.8263, 0.9995], ["Ga", 0.0038, 0.9955, 0.0005], ["Ga", 0.1703, 0.3289, 0.0009], ["Ga", 0.3331, 0.6624, 0.0013], ["Ga", 0.331, 0.1614, 0.9998], ["Ga", 0.5031, 0.5053, 0.9986], ["Ga", 0.6681, 0.8343, 0.0016], ["Ga", 0.5033, 0.0025, 0.0034], ["Ga", 0.6682, 0.3323, 0.0073], ["Ga", 0.8317, 0.6642, 0.9948], ["Ga", 0.8402, 0.1711, 0.0004], ["N", 0.1663, 0.6617, 0.0149], ["N", 0.3329, 0.9967, 0.0149], ["N", 0.1677, 0.1622, 0.0152], ["N", 0.3364, 0.497, 0.0148], ["N", 0.4997, 0.8323, 0.0148], ["N", 0.4997, 0.3338, 0.0124], ["N", 0.6705, 0.6671, 0.0134], ["N", 0.8377, 0.0017, 0.0137], ["N", 0.6728, 0.1685, 0.0162], ["N", 0.8343, 0.5016, 0.0131], ["N", 0.9996, 0.8252, 0.013], ["N", 0.0052, 0.3327, 0.0145], ["Ga", 0.1666, 0.6663, 0.0576], ["Ga", 0.332, 0.999, 0.0578], ["Ga", 0.1664, 0.1659, 0.0579], ["Ga", 0.3337, 0.4995, 0.0577], ["Ga", 0.4996, 0.8323, 0.0581], ["Ga", 0.498, 0.3336, 0.0577], ["Ga", 0.668, 0.6664, 0.0569], ["Ga", 0.8346, 0.0006, 0.0574], ["Ga", 0.668, 0.166, 0.0593], ["Ga", 0.8361, 0.5033, 0.0575], ["Ga", 0.9997, 0.8316, 0.0566], ["Ga", 0.0011, 0.3338, 0.0575], ["N", 0.0, 0.5, 0.0717], ["N", 0.1667, 0.8333, 0.0717], ["N", 0.0, 0.0, 0.0717], ["N", 0.1667, 0.3333, 0.0717], ["N", 0.3333, 0.6667, 0.0717], ["N", 0.3333, 0.1667, 0.0717], ["N", 0.5, 0.5, 0.0717], ["N", 0.6667, 0.8333, 0.0717], ["N", 0.5, 0.0, 0.0717], ["N", 0.6667, 0.3333, 0.0717], ["N", 0.8333, 0.6667, 0.0717], ["N", 0.8333, 0.1667, 0.0717], ["Ga", 0.0, 0.5, 0.1151], ["Ga", 0.1667, 0.8333, 0.1151], ["Ga", 0.0, 0.0, 0.1151], ["Ga", 0.1667, 0.3333, 0.1151], ["Ga", 0.3333, 0.6667, 0.1151], ["Ga", 0.3333, 0.1667, 0.1151], ["Ga", 0.5, 0.5, 0.1151], ["Ga", 0.6667, 0.8333, 0.1151], ["Ga", 0.5, 0.0, 0.1151], ["Ga", 0.6667, 0.3333, 0.1151], ["Ga", 0.8333, 0.6667, 0.1151], ["Ga", 0.8333, 0.1667, 0.1151], ["N", 0.1667, 0.6667, 0.1293], ["N", 0.3333, 1.0, 0.1293], ["N", 0.1667, 0.1667, 0.1293], ["N", 0.3333, 0.5, 0.1293], ["N", 0.5, 0.8333, 0.1293], ["N", 0.5, 0.3333, 0.1293], ["N", 0.6667, 0.6667, 0.1293], ["N", 0.8333, 1.0, 0.1293], ["N", 0.6667, 0.1667, 0.1293], ["N", 0.8333, 0.5, 0.1293], ["N", 0.0, 0.8333, 0.1293], ["N", 1.0, 0.3333, 0.1293], ["Ga", 0.1667, 0.6667, 0.1726], ["Ga", 0.3333, 1.0, 0.1726], ["Ga", 0.1667, 0.1667, 0.1726], ["Ga", 0.3333, 0.5, 0.1726], ["Ga", 0.5, 0.8333, 0.1726], ["Ga", 0.5, 0.3333, 0.1726], ["Ga", 0.6667, 0.6667, 0.1726], ["Ga", 0.8333, 1.0, 0.1726], ["Ga", 0.6667, 0.1667, 0.1726], ["Ga", 0.8333, 0.5, 0.1726], ["Ga", 0.0, 0.8333, 0.1726], ["Ga", 1.0, 0.3333, 0.1726], ["N", 0.0, 0.5, 0.1868], ["N", 0.1667, 0.8333, 0.1868], ["N", 0.0, 0.0, 0.1868], ["N", 0.1667, 0.3333, 0.1868], ["N", 0.3333, 0.6667, 0.1868], ["N", 0.3333, 0.1667, 0.1868], ["N", 0.5, 0.5, 0.1868], ["N", 0.6667, 0.8333, 0.1868], ["N", 0.5, 0.0, 0.1868], ["N", 0.6667, 0.3333, 0.1868], ["N", 0.8333, 0.6667, 0.1868], ["N", 0.8333, 0.1667, 0.1868], ["Ga", 0.0, 0.5, 0.2302], ["Ga", 0.1667, 0.8333, 0.2302], ["Ga", 0.0, 0.0, 0.2302], ["Ga", 0.1667, 0.3333, 0.2302], ["Ga", 0.3333, 0.6667, 0.2302], ["Ga", 0.3333, 0.1667, 0.2302], ["Ga", 0.5, 0.5, 0.2302], ["Ga", 0.6667, 0.8333, 0.2302], ["Ga", 0.5, 0.0, 0.2302], ["Ga", 0.6667, 0.3333, 0.2302], ["Ga", 0.8333, 0.6667, 0.2302], ["Ga", 0.8333, 0.1667, 0.2302], ["N", 0.1667, 0.6667, 0.2443], ["N", 0.3333, 1.0, 0.2443], ["N", 0.1667, 0.1667, 0.2443], ["N", 0.3333, 0.5, 0.2443], ["N", 0.5, 0.8333, 0.2443], ["N", 0.5, 0.3333, 0.2443], ["N", 0.6667, 0.6667, 0.2443], ["N", 0.8333, 1.0, 0.2443], ["N", 0.6667, 0.1667, 0.2443], ["N", 0.8333, 0.5, 0.2443], ["N", 0.0, 0.8333, 0.2443], ["N", 1.0, 0.3333, 0.2443], ["H", 0.3333, 1.0, 0.2669], ["H", 0.1667, 0.1667, 0.2669], ["H", 0.3333, 0.5, 0.2669], ["H", 0.5, 0.8333, 0.2669], ["H", 0.6667, 0.6667, 0.2669], ["H", 0.6667, 0.1667, 0.2669], ["H", 0.8333, 0.5, 0.2669], ["H", 0.0, 0.8333, 0.2669], ["H", 1.0, 0.3333, 0.2669], ["O", 0.4636, 0.6229, 0.9052], ["Ga", 0.472, 0.1852, 0.6839], ["N", 0.5268, 0.0848, 0.8592], ["Ga", 0.4841, 0.4794, 0.7375], ["N", 0.3063, 0.7867, 0.7456], ["O", 0.0706, 0.9566, 0.7833], ["O", 0.8261, 0.9089, 0.8007], ["N", 0.492, 0.5091, 0.6664], ["O", 0.4048, 0.3611, 0.7719], ["O", 0.0126, 0.7485, 0.9036], ["N", 0.1696, 0.837, 0.6655], ["N", 0.1794, 0.8129, 0.9562], ["O", 0.5589, 0.0919, 0.7386], ["O", 0.0155, 0.2063, 0.9149], ["Hf", 0.1615, 0.1406, 0.9292], ["O", 0.6635, 0.8523, 0.9609], ["O", 0.3048, 0.3169, 0.9057], ["Hf", 0.004, 0.6651, 0.6861], ["N", 0.1469, 0.3379, 0.6617], ["Ga", 0.1712, 0.7089, 0.819], ["O", 0.03, 0.9888, 0.96], ["O", 0.9821, 0.9689, 0.845], ["O", 0.7321, 0.973, 0.8469], ["O", 0.5084, 0.5412, 0.9576], ["O", 0.1815, 0.4172, 0.7703], ["Hf", 0.8044, 0.8794, 0.7539], ["Hf", 0.9495, 0.2802, 0.751], ["O", 0.643, 0.6396, 0.7201], ["N", 0.3682, 0.5347, 0.7186], ["Hf", 0.97, 0.3209, 0.6812], ["O", 0.8326, 0.1338, 0.6608], ["O", 0.5329, 0.8736, 0.7085], ["Ga", 0.8469, 0.9749, 0.6749], ["O", 0.1978, 0.3112, 0.9608], ["O", 0.5548, 0.3556, 0.8702], ["N", 0.7179, 0.6778, 0.833], ["Hf", 0.174, 0.864, 0.761], ["O", 0.7108, 0.8936, 0.9062], ["N", 0.1704, 0.5412, 0.8325], ["Hf", 0.6873, 0.2754, 0.8736], ["O", 0.0036, 0.4905, 0.753], ["O", 0.3195, 0.1856, 0.6647], ["O", 0.4664, 0.7587, 0.8529], ["O", 0.1675, 0.2248, 0.8061], ["Hf", 0.1475, 0.9914, 0.692], ["O", 0.8155, 0.711, 0.7703], ["Hf", 0.8902, 0.0656, 0.8824], ["Ga", 0.7289, 0.2625, 0.8051], ["Ga", 0.6026, 0.5385, 0.8592], ["O", 0.1583, 0.6303, 0.7009], ["N", 0.5189, 0.3387, 0.717], ["Ga", 0.6516, 0.0668, 0.7034], ["O", 0.3423, 0.0239, 0.706], ["O", 0.6305, 0.8778, 0.7719], ["O", 0.8078, 0.9392, 0.714], ["O", 0.3143, 0.6334, 0.9609], ["O", 0.3237, 0.1383, 0.9595], ["O", 0.6805, 0.8285, 0.6604], ["Hf", 0.2868, 0.3503, 0.6895], ["O", 0.8313, 0.6452, 0.662], ["Hf", 0.5243, 0.6953, 0.689], ["N", 0.3861, 0.4504, 0.8496], ["Hf", 0.6477, 0.7033, 0.929], ["Hf", 0.3488, 0.9885, 0.9369], ["N", 0.8192, 0.2156, 0.7161], ["Hf", 0.3125, 0.5723, 0.869], ["Hf", 0.6682, 0.0169, 0.9376], ["N", 0.7512, 0.1453, 0.899], ["N", 0.1731, 0.5155, 0.9083], ["O", 0.3773, 0.7164, 0.6641], ["O", 0.5298, 0.0462, 0.9635], ["N", 0.009, 0.9899, 0.6628], ["Hf", 0.3304, 0.8375, 0.6945], ["Ga", 0.358, 0.2757, 0.8676], ["N", 0.8268, 0.6825, 0.9516], ["Hf", 0.4831, 0.9327, 0.7692], ["Ga", 0.0174, 0.8267, 0.9417], ["Hf", 0.2144, 0.5656, 0.7378], ["O", 0.6996, 0.6097, 0.8964], ["N", 0.0559, 0.8183, 0.7226], ["Hf", 0.5713, 0.948, 0.8747], ["O", 0.9697, 0.1011, 0.7616], ["N", 0.3212, 0.8756, 0.8038], ["Ga", 0.9849, 0.3807, 0.8314], ["O", 0.1953, 0.1748, 0.7187], ["O", 0.2832, 0.1022, 0.8478], ["Hf", 0.6259, 0.7872, 0.8192], ["O", 0.0675, 0.7767, 0.8417], ["O", 1.0, 0.9837, 0.9015], ["N", 0.2517, 0.0354, 0.9063], ["N", 0.5443, 0.13, 0.7955], ["Hf", 0.3179, 0.4786, 0.9339], ["O", 0.6346, 0.3287, 0.6632], ["O", 0.3146, 0.0808, 0.7627], ["Hf", 0.96, 0.1118, 0.8135], ["Hf", 0.1101, 0.9296, 0.8729], ["Hf", 0.3137, 0.4471, 0.8035], ["Ga", 0.1612, 0.6336, 0.9409], ["Hf", 0.5214, 0.2345, 0.7569], ["O", 0.832, 0.5342, 0.7135], ["Hf", 0.9213, 0.7918, 0.8134], ["O", 0.716, 0.3907, 0.7732], ["O", 0.461, 0.6366, 0.7967], ["O", 0.9608, 0.4793, 0.6615], ["Hf", 0.1838, 0.1589, 0.7643], ["Hf", 0.6616, 0.499, 0.6868], ["O", 0.9915, 0.225, 0.852], ["Ga", 0.8417, 0.5906, 0.9146], ["O", 0.0964, 0.36, 0.7171], ["O", 0.5197, 0.0421, 0.6686], ["N", 0.9991, 0.484, 0.9579], ["O", 0.4719, 0.9201, 0.9149], ["Ga", 0.4074, 0.0466, 0.8266], ["N", 0.8921, 0.2473, 0.797], ["O", 0.8191, 0.4179, 0.9072], ["N", 0.813, 0.371, 0.8398], ["Hf", 0.8708, 0.566, 0.7562], ["O", 0.0291, 0.6958, 0.788], ["O", 0.8285, 0.1837, 0.9593], ["Hf", 0.9445, 0.341, 0.9251]]}, "structure_after_r2scan": {"lattice_angstrom": [[9.567, 5.524, 0.0], [-9.567, 5.524, 0.0], [0.0, 0.0, 45.138]], "sites_fractional": [["Ga", 0.9944, 0.4987, 0.6201], ["Ga", 0.1658, 0.8361, 0.6237], ["Ga", 0.003, 0.0003, 0.6217], ["Ga", 0.164, 0.3354, 0.6207], ["Ga", 0.3339, 0.6718, 0.6227], ["Ga", 0.3282, 0.1717, 0.6218], ["Ga", 0.4967, 0.5028, 0.6236], ["Ga", 0.6671, 0.8331, 0.6198], ["Ga", 0.5038, 0.0078, 0.6251], ["Ga", 0.6633, 0.3352, 0.6211], ["Ga", 0.8329, 0.669, 0.6206], ["Ga", 0.8324, 0.161, 0.6193], ["N", 0.1654, 0.6673, 0.6085], ["N", 0.3357, 0.005, 0.6095], ["N", 0.1652, 0.169, 0.6064], ["N", 0.3333, 0.5058, 0.6077], ["N", 0.5013, 0.8409, 0.6084], ["N", 0.4967, 0.336, 0.6077], ["N", 0.6644, 0.6653, 0.6071], ["N", 0.834, 0.9971, 0.6061], ["N", 0.6668, 0.1692, 0.6083], ["N", 0.8287, 0.4997, 0.6066], ["N", 0.0007, 0.8325, 0.6068], ["N", 0.995, 0.3329, 0.6064], ["Ga", 0.167, 0.6672, 0.5648], ["Ga", 0.3339, 0.0007, 0.5653], ["Ga", 0.1665, 0.1668, 0.5639], ["Ga", 0.3339, 0.5012, 0.5646], ["Ga", 0.5, 0.8349, 0.5647], ["Ga", 0.4991, 0.334, 0.5645], ["Ga", 0.6661, 0.6658, 0.5641], ["Ga", 0.834, 0.9993, 0.5635], ["Ga", 0.6659, 0.1666, 0.5645], ["Ga", 0.8325, 0.4999, 0.5638], ["Ga", 0.0004, 0.8333, 0.5642], ["Ga", 0.9997, 0.3334, 0.5636], ["N", 0.0, 0.5, 0.5499], ["N", 0.1667, 0.8333, 0.5499], ["N", 0.0, 0.0, 0.5499], ["N", 0.1667, 0.3333, 0.5499], ["N", 0.3333, 0.6667, 0.5499], ["N", 0.3333, 0.1667, 0.5499], ["N", 0.5, 0.5, 0.5499], ["N", 0.6667, 0.8333, 0.5499], ["N", 0.5, 0.0, 0.5499], ["N", 0.6667, 0.3333, 0.5499], ["N", 0.8333, 0.6667, 0.5499], ["N", 0.8333, 0.1667, 0.5499], ["Ga", 0.0, 0.5, 0.5065], ["Ga", 0.1667, 0.8333, 0.5065], ["Ga", 0.0, 0.0, 0.5065], ["Ga", 0.1667, 0.3333, 0.5065], ["Ga", 0.3333, 0.6667, 0.5065], ["Ga", 0.3333, 0.1667, 0.5065], ["Ga", 0.5, 0.5, 0.5065], ["Ga", 0.6667, 0.8333, 0.5065], ["Ga", 0.5, 0.0, 0.5065], ["Ga", 0.6667, 0.3333, 0.5065], ["Ga", 0.8333, 0.6667, 0.5065], ["Ga", 0.8333, 0.1667, 0.5065], ["N", 0.1667, 0.6667, 0.4923], ["N", 0.3333, 1.0, 0.4923], ["N", 0.1667, 0.1667, 0.4923], ["N", 0.3333, 0.5, 0.4923], ["N", 0.5, 0.8333, 0.4923], ["N", 0.5, 0.3333, 0.4923], ["N", 0.6667, 0.6667, 0.4923], ["N", 0.8333, 1.0, 0.4923], ["N", 0.6667, 0.1667, 0.4923], ["N", 0.8333, 0.5, 0.4923], ["N", 0.0, 0.8333, 0.4923], ["N", 1.0, 0.3333, 0.4923], ["Ga", 0.1667, 0.6667, 0.449], ["Ga", 0.3333, 1.0, 0.449], ["Ga", 0.1667, 0.1667, 0.449], ["Ga", 0.3333, 0.5, 0.449], ["Ga", 0.5, 0.8333, 0.449], ["Ga", 0.5, 0.3333, 0.449], ["Ga", 0.6667, 0.6667, 0.449], ["Ga", 0.8333, 1.0, 0.449], ["Ga", 0.6667, 0.1667, 0.449], ["Ga", 0.8333, 0.5, 0.449], ["Ga", 0.0, 0.8333, 0.449], ["Ga", 1.0, 0.3333, 0.449], ["N", 0.0, 0.5, 0.4348], ["N", 0.1667, 0.8333, 0.4348], ["N", 0.0, 0.0, 0.4348], ["N", 0.1667, 0.3333, 0.4348], ["N", 0.3333, 0.6667, 0.4348], ["N", 0.3333, 0.1667, 0.4348], ["N", 0.5, 0.5, 0.4348], ["N", 0.6667, 0.8333, 0.4348], ["N", 0.5, 0.0, 0.4348], ["N", 0.6667, 0.3333, 0.4348], ["N", 0.8333, 0.6667, 0.4348], ["N", 0.8333, 0.1667, 0.4348], ["Ga", 0.0, 0.5, 0.3914], ["Ga", 0.1667, 0.8333, 0.3914], ["Ga", 0.0, 0.0, 0.3914], ["Ga", 0.1667, 0.3333, 0.3914], ["Ga", 0.3333, 0.6667, 0.3914], ["Ga", 0.3333, 0.1667, 0.3914], ["Ga", 0.5, 0.5, 0.3914], ["Ga", 0.6667, 0.8333, 0.3914], ["Ga", 0.5, 0.0, 0.3914], ["Ga", 0.6667, 0.3333, 0.3914], ["Ga", 0.8333, 0.6667, 0.3914], ["Ga", 0.8333, 0.1667, 0.3914], ["N", 0.1667, 0.6667, 0.3773], ["N", 0.3333, 1.0, 0.3773], ["N", 0.1667, 0.1667, 0.3773], ["N", 0.3333, 0.5, 0.3773], ["N", 0.5, 0.8333, 0.3773], ["N", 0.5, 0.3333, 0.3773], ["N", 0.6667, 0.6667, 0.3773], ["N", 0.8333, 1.0, 0.3773], ["N", 0.6667, 0.1667, 0.3773], ["N", 0.8333, 0.5, 0.3773], ["N", 0.0, 0.8333, 0.3773], ["N", 1.0, 0.3333, 0.3773], ["H", 0.3333, 1.0, 0.3547], ["H", 0.1667, 0.1667, 0.3547], ["H", 0.3333, 0.5, 0.3547], ["H", 0.5, 0.8333, 0.3547], ["H", 0.6667, 0.6667, 0.3547], ["H", 0.6667, 0.1667, 0.3547], ["H", 0.8333, 0.5, 0.3547], ["H", 0.0, 0.8333, 0.3547], ["H", 1.0, 0.3333, 0.3547], ["Ga", 0.0006, 0.496, 0.9982], ["Ga", 0.1687, 0.8259, 0.999], ["Ga", 0.0031, 0.9955, 0.0001], ["Ga", 0.1688, 0.3283, 0.0007], ["Ga", 0.3319, 0.6623, 0.001], ["Ga", 0.3303, 0.1616, 0.9991], ["Ga", 0.5024, 0.5056, 0.9984], ["Ga", 0.6674, 0.8347, 0.001], ["Ga", 0.5025, 0.0032, 0.0027], ["Ga", 0.6678, 0.3322, 0.0066], ["Ga", 0.8306, 0.6643, 0.9946], ["Ga", 0.8392, 0.1706, 0.9998], ["N", 0.1656, 0.6617, 0.0149], ["N", 0.3323, 0.9971, 0.0146], ["N", 0.1673, 0.1621, 0.015], ["N", 0.3354, 0.4969, 0.0146], ["N", 0.4991, 0.8328, 0.0145], ["N", 0.4992, 0.3339, 0.0124], ["N", 0.6696, 0.6677, 0.0133], ["N", 0.8372, 0.0017, 0.0136], ["N", 0.6723, 0.1684, 0.0159], ["N", 0.8336, 0.5016, 0.0131], ["N", 0.9991, 0.8255, 0.013], ["N", 0.0039, 0.3321, 0.0144], ["Ga", 0.1665, 0.6663, 0.0574], ["Ga", 0.3319, 0.999, 0.0575], ["Ga", 0.1663, 0.1659, 0.0576], ["Ga", 0.3334, 0.4995, 0.0575], ["Ga", 0.4995, 0.8325, 0.0577], ["Ga", 0.4979, 0.3336, 0.0574], ["Ga", 0.6679, 0.6666, 0.0567], ["Ga", 0.8345, 0.0006, 0.0571], ["Ga", 0.6679, 0.166, 0.0589], ["Ga", 0.8358, 0.5032, 0.0572], ["Ga", 0.9996, 0.8316, 0.0564], ["Ga", 0.0008, 0.3336, 0.0573], ["N", 0.0, 0.5, 0.0717], ["N", 0.1667, 0.8333, 0.0717], ["N", 0.0, 0.0, 0.0717], ["N", 0.1667, 0.3333, 0.0717], ["N", 0.3333, 0.6667, 0.0717], ["N", 0.3333, 0.1667, 0.0717], ["N", 0.5, 0.5, 0.0717], ["N", 0.6667, 0.8333, 0.0717], ["N", 0.5, 0.0, 0.0717], ["N", 0.6667, 0.3333, 0.0717], ["N", 0.8333, 0.6667, 0.0717], ["N", 0.8333, 0.1667, 0.0717], ["Ga", 0.0, 0.5, 0.1151], ["Ga", 0.1667, 0.8333, 0.1151], ["Ga", 0.0, 0.0, 0.1151], ["Ga", 0.1667, 0.3333, 0.1151], ["Ga", 0.3333, 0.6667, 0.1151], ["Ga", 0.3333, 0.1667, 0.1151], ["Ga", 0.5, 0.5, 0.1151], ["Ga", 0.6667, 0.8333, 0.1151], ["Ga", 0.5, 0.0, 0.1151], ["Ga", 0.6667, 0.3333, 0.1151], ["Ga", 0.8333, 0.6667, 0.1151], ["Ga", 0.8333, 0.1667, 0.1151], ["N", 0.1667, 0.6667, 0.1293], ["N", 0.3333, 1.0, 0.1293], ["N", 0.1667, 0.1667, 0.1293], ["N", 0.3333, 0.5, 0.1293], ["N", 0.5, 0.8333, 0.1293], ["N", 0.5, 0.3333, 0.1293], ["N", 0.6667, 0.6667, 0.1293], ["N", 0.8333, 1.0, 0.1293], ["N", 0.6667, 0.1667, 0.1293], ["N", 0.8333, 0.5, 0.1293], ["N", 0.0, 0.8333, 0.1293], ["N", 1.0, 0.3333, 0.1293], ["Ga", 0.1667, 0.6667, 0.1726], ["Ga", 0.3333, 1.0, 0.1726], ["Ga", 0.1667, 0.1667, 0.1726], ["Ga", 0.3333, 0.5, 0.1726], ["Ga", 0.5, 0.8333, 0.1726], ["Ga", 0.5, 0.3333, 0.1726], ["Ga", 0.6667, 0.6667, 0.1726], ["Ga", 0.8333, 1.0, 0.1726], ["Ga", 0.6667, 0.1667, 0.1726], ["Ga", 0.8333, 0.5, 0.1726], ["Ga", 0.0, 0.8333, 0.1726], ["Ga", 1.0, 0.3333, 0.1726], ["N", 0.0, 0.5, 0.1868], ["N", 0.1667, 0.8333, 0.1868], ["N", 0.0, 0.0, 0.1868], ["N", 0.1667, 0.3333, 0.1868], ["N", 0.3333, 0.6667, 0.1868], ["N", 0.3333, 0.1667, 0.1868], ["N", 0.5, 0.5, 0.1868], ["N", 0.6667, 0.8333, 0.1868], ["N", 0.5, 0.0, 0.1868], ["N", 0.6667, 0.3333, 0.1868], ["N", 0.8333, 0.6667, 0.1868], ["N", 0.8333, 0.1667, 0.1868], ["Ga", 0.0, 0.5, 0.2302], ["Ga", 0.1667, 0.8333, 0.2302], ["Ga", 0.0, 0.0, 0.2302], ["Ga", 0.1667, 0.3333, 0.2302], ["Ga", 0.3333, 0.6667, 0.2302], ["Ga", 0.3333, 0.1667, 0.2302], ["Ga", 0.5, 0.5, 0.2302], ["Ga", 0.6667, 0.8333, 0.2302], ["Ga", 0.5, 0.0, 0.2302], ["Ga", 0.6667, 0.3333, 0.2302], ["Ga", 0.8333, 0.6667, 0.2302], ["Ga", 0.8333, 0.1667, 0.2302], ["N", 0.1667, 0.6667, 0.2443], ["N", 0.3333, 1.0, 0.2443], ["N", 0.1667, 0.1667, 0.2443], ["N", 0.3333, 0.5, 0.2443], ["N", 0.5, 0.8333, 0.2443], ["N", 0.5, 0.3333, 0.2443], ["N", 0.6667, 0.6667, 0.2443], ["N", 0.8333, 1.0, 0.2443], ["N", 0.6667, 0.1667, 0.2443], ["N", 0.8333, 0.5, 0.2443], ["N", 0.0, 0.8333, 0.2443], ["N", 1.0, 0.3333, 0.2443], ["H", 0.3333, 1.0, 0.2669], ["H", 0.1667, 0.1667, 0.2669], ["H", 0.3333, 0.5, 0.2669], ["H", 0.5, 0.8333, 0.2669], ["H", 0.6667, 0.6667, 0.2669], ["H", 0.6667, 0.1667, 0.2669], ["H", 0.8333, 0.5, 0.2669], ["H", 0.0, 0.8333, 0.2669], ["H", 1.0, 0.3333, 0.2669], ["O", 0.4603, 0.6213, 0.9053], ["Ga", 0.4672, 0.1882, 0.6841], ["N", 0.5233, 0.0834, 0.8588], ["Ga", 0.4734, 0.4795, 0.7394], ["N", 0.3001, 0.7891, 0.7448], ["O", 0.0673, 0.9542, 0.7854], ["O", 0.8096, 0.8961, 0.7974], ["N", 0.4929, 0.5145, 0.6661], ["O", 0.3919, 0.3483, 0.7711], ["O", 0.0083, 0.7466, 0.9036], ["N", 0.1634, 0.8353, 0.6654], ["N", 0.1764, 0.8123, 0.9559], ["O", 0.5515, 0.0946, 0.7384], ["O", 0.0135, 0.2066, 0.9132], ["Hf", 0.1551, 0.1391, 0.9287], ["O", 0.6624, 0.8518, 0.9605], ["O", 0.3012, 0.3171, 0.9062], ["Hf", 0.0001, 0.6639, 0.6869], ["N", 0.1468, 0.3398, 0.6612], ["Ga", 0.1619, 0.7023, 0.8199], ["O", 0.026, 0.9873, 0.9596], ["O", 0.9718, 0.9638, 0.8438], ["O", 0.7254, 0.9691, 0.8456], ["O", 0.5055, 0.5399, 0.9576], ["O", 0.1768, 0.4251, 0.7707], ["Hf", 0.7486, 0.8287, 0.7513], ["Hf", 0.9468, 0.2761, 0.7512], ["O", 0.6331, 0.652, 0.7245], ["N", 0.363, 0.5356, 0.7179], ["Hf", 0.97, 0.3213, 0.6814], ["O", 0.8363, 0.1355, 0.6605], ["O", 0.5314, 0.8747, 0.7082], ["Ga", 0.8455, 0.9756, 0.6769], ["O", 0.1904, 0.3097, 0.9605], ["O", 0.5486, 0.3525, 0.8702], ["N", 0.7105, 0.6746, 0.833], ["Hf", 0.162, 0.8571, 0.7624], ["O", 0.7046, 0.89, 0.9054], ["N", 0.1678, 0.5336, 0.8318], ["Hf", 0.6824, 0.2743, 0.8739], ["O", 0.9977, 0.4875, 0.7506], ["O", 0.3169, 0.1891, 0.664], ["O", 0.4575, 0.7548, 0.852], ["O", 0.1627, 0.2255, 0.8064], ["Hf", 0.1404, 0.9907, 0.6929], ["O", 0.8123, 0.7015, 0.7703], ["Hf", 0.8854, 0.0629, 0.881], ["Ga", 0.7188, 0.258, 0.8057], ["Ga", 0.5963, 0.5363, 0.8596], ["O", 0.1553, 0.6294, 0.7004], ["N", 0.5107, 0.3422, 0.7165], ["Ga", 0.6449, 0.0692, 0.7047], ["O", 0.3382, 0.0272, 0.7047], ["O", 0.6028, 0.8653, 0.7726], ["O", 0.8195, 0.9379, 0.7164], ["O", 0.3118, 0.6338, 0.9608], ["O", 0.3212, 0.1386, 0.959], ["O", 0.6793, 0.8302, 0.6612], ["Hf", 0.2784, 0.3468, 0.6908], ["O", 0.8275, 0.642, 0.6615], ["Hf", 0.5119, 0.6936, 0.6877], ["N", 0.3799, 0.4484, 0.8506], ["Hf", 0.6454, 0.703, 0.9286], ["Hf", 0.345, 0.9882, 0.9364], ["N", 0.8174, 0.2131, 0.7157], ["Hf", 0.3077, 0.5704, 0.87], ["Hf", 0.6631, 0.0142, 0.9369], ["N", 0.7465, 0.1415, 0.8984], ["N", 0.1695, 0.5148, 0.9082], ["O", 0.3719, 0.7181, 0.6634], ["O", 0.5286, 0.0488, 0.963], ["N", 0.006, 0.9906, 0.6627], ["Hf", 0.3246, 0.8403, 0.6953], ["Ga", 0.3524, 0.2735, 0.8682], ["N", 0.8241, 0.6805, 0.9516], ["Hf", 0.4704, 0.9352, 0.7697], ["Ga", 0.0146, 0.8251, 0.9417], ["Hf", 0.2104, 0.5676, 0.738], ["O", 0.6973, 0.6077, 0.8966], ["N", 0.0579, 0.8178, 0.7223], ["Hf", 0.5661, 0.9446, 0.8738], ["O", 0.9791, 0.1149, 0.7631], ["N", 0.3106, 0.8701, 0.8043], ["Ga", 0.9763, 0.3725, 0.8315], ["O", 0.1895, 0.171, 0.7191], ["O", 0.2746, 0.0997, 0.8482], ["Hf", 0.6144, 0.7783, 0.8187], ["O", 0.0588, 0.7711, 0.8421], ["O", 0.995, 0.9828, 0.9007], ["N", 0.2444, 0.0317, 0.9062], ["N", 0.5322, 0.1318, 0.7957], ["Hf", 0.316, 0.4775, 0.9344], ["O", 0.6313, 0.3315, 0.6627], ["O", 0.3064, 0.0695, 0.7615], ["Hf", 0.9483, 0.1009, 0.8111], ["Hf", 0.102, 0.9269, 0.8722], ["Hf", 0.2946, 0.4435, 0.8056], ["Ga", 0.1579, 0.6324, 0.9406], ["Hf", 0.5087, 0.2343, 0.7578], ["O", 0.8236, 0.5421, 0.7141], ["Hf", 0.9122, 0.7871, 0.8129], ["O", 0.7064, 0.3847, 0.7731], ["O", 0.4648, 0.6154, 0.795], ["O", 0.9581, 0.4777, 0.6612], ["Hf", 0.1794, 0.1544, 0.7654], ["Hf", 0.6566, 0.4962, 0.6865], ["O", 0.9839, 0.2188, 0.8505], ["Ga", 0.8388, 0.5877, 0.9148], ["O", 0.0954, 0.357, 0.7168], ["O", 0.5164, 0.044, 0.6681], ["N", 0.9958, 0.4829, 0.9576], ["O", 0.4671, 0.9185, 0.9144], ["Ga", 0.3981, 0.0436, 0.8272], ["N", 0.881, 0.2428, 0.7966], ["O", 0.8169, 0.4156, 0.9072], ["N", 0.8064, 0.3694, 0.8399], ["Hf", 0.8632, 0.5555, 0.757], ["O", 0.0198, 0.6847, 0.7888], ["O", 0.8262, 0.1801, 0.9588], ["Hf", 0.9416, 0.3383, 0.9249]]}, "definitions": "The barrier for holes is the channel's valence edge less the insulator's, and that for electrons is the insulator's conduction edge less the channel's. By our own rule, the glass's valence edge passes over one filled level for every 20 anions, which in oxides usually puts it 0.2 to 0.7 eV under the highest, and with nitrogen can put it further. Its conduction edge passes over up to as many empty levels that are spread over fewer than ten atoms.", "run_times": ["r²SCAN and HSE06 on the channel's crystal (4 atoms): 11 s on 16 vCPUs (Intel Xeon).", "melt, quench and vibrations of the glass with PET-MAD, 6 runs (107 atoms): 1,888 to 2,049 s each on 4 vCPUs (AMD EPYC).", "r²SCAN relaxation of the glass in the DFT code, 6 runs (107 atoms): 468 to 764 s each on 16 vCPUs (Intel Xeon).", "levels of the glass in the DFT code, once with HSE06 and twice with dielectric-dependent PBE0, 6 runs (107 atoms): 777 to 1,648 s each on 16 vCPUs (Intel Xeon).", "melt and quench of the insulator on the channel with PET-MAD, 10 runs (288 atoms): 1,226 to 1,923 s each on 16 vCPUs (AMD EPYC, Intel Xeon).", "r²SCAN relaxation of the stack in the DFT code, 10 runs (378 atoms): 568 to 1,302 s each on 16 vCPUs (Intel Xeon)."]}